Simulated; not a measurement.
{"fragment": "CH3CH(CH3)O", "formula": "C3H7O", "face": "Cu(111)", "about": "Part of a network of reactions for the thermal atomic layer deposition of Cu on itself. The slab was cut from the crystal at rev-vdW-DF2's lattice (a = 3.608 Å), and is 6.2 Å thick, with its lowest 50% of atoms held. In rev-vdW-DF2's tests of this slab with Cl, CO and an adatom, a finer k-mesh than the energies' moved an energy of adsorption by up to 0.02 eV (1.4%), a wider cell (where the site was the same) by 0.03 eV (2.2%), and more held layers by 0.04 eV (3.0%), where the percentages are of those energies' mean size.", "method": "Plane-wave PAW DFT. rev-vdW-DF2 made the structures and vibrations, from starts that learned potentials proposed, and r²SCAN+rVV10, optB88-vdW and RPBE are single points on those structures. optB88-vdW is close kin to rev-vdW-DF2, so their agreement shows little, and RPBE has no dispersion, so it binds large fragments too weakly. A star marks what is adsorbed. Each fragment is alone in its cell on a clean face, where a film that grows is crowded and rough. Energies are electronic, with no zero-point energy unless they say so. The slab is Cu64, with its lowest 32 atoms held, in a cell of 0.90 nm² by 25 Å, with a dipole correction. Its k-mesh is 2×2 shifted for structures and 4×4 shifted for energies, which are extrapolated from a Gaussian smearing of 0.2 eV. Each energy had a search for lower electronic states. rev-vdW-DF2's also tested for a magnet, and the other methods have spin only where it found one. Free molecules and solids were relaxed in rev-vdW-DF2 too, in cells and meshes of their own, and each method has one cutoff for them and the slab. Atoms count as bonded within 1.22 times the sum of their covalent radii plus 0.1 Å, and hollows of different stacking aren't told apart. Wavenumbers are with the slab held still, so by the reduced mass the stretch of a bond to one of its atoms is too low, by up to about half where that atom is much the lighter.", "search": "The learned potential PET-MAD relaxed 112 starts, which were made by docking it at random sites. It then tried 64 changes to the lowest. Another learned potential relaxed 144 more starts. DFT relaxed 4 of the proposed structures.", "known_errors": ["Against 9 binding energies of H, O and small molecules on Ru, Rh and Ir, derived from measurements, the mean absolute error was 0.33 eV (29% of the mean size) in rev-vdW-DF2, 0.49 (43%) in r²SCAN+rVV10, 0.33 (29%) in optB88-vdW and 0.29 (25%) in RPBE. In rev-vdW-DF2, all of them were too strong. RPBE's error is mostly that of NH₃ and two alkanes, which it binds too weakly or not at all. In rev-vdW-DF2, 7 differences between them of over 0.2 eV (0.61 on average) were 25% off, and 100% had the right sign. So rev-vdW-DF2 missed our pass mark (0.2 eV and 25%, with differences under 50% off and 85% right in sign). Trends between faces are barely tested. No measured case had a halogen, a precursor or a large ligand, or was on Mo or a compound.", "A random 75 early fragments were searched again, about three times as hard and from another seed. In rev-vdW-DF2 that found a state over 0.1 eV lower (3% of a mean formation energy) in 6 of them, by at most 0.8 eV. The larger ones among them had had about 50 to 65 starts on PET-MAD, where later ones have 112."], "formation_energy_eV": {"reaction": "3 CH4(g) + H2O(g) → CH3CH(CH3)O* + 3.5 H2(g)", "rev-vdW-DF2": 1.67, "r²SCAN+rVV10": 1.6, "optB88-vdW": 1.54, "RPBE": 3.09, "range": "1.55 eV, 78% of their mean size (0.13 eV without RPBE)", "signs": "agree"}, "in_rev-vdW-DF2": {"bonded": "O to 3 Cu", "bonds_to_the_slab_Å": {"O11–Cu(s)": [2.02, 2.02, 2.03]}, "own_bonds_Å": {"C1–C5": 1.52, "C5–C7": 1.52, "C5–O11": 1.45}, "bader_charge_e": -0.55, "bader_charges_e": {"C1": 0.02, "C5": 0.48, "C7": 0.02, "O11": -1.07}, "work_function_eV": {"clean": 5.02, "with_it": 4.35}, "d_band_centre_of_the_bonded_atoms_when_clean_eV": -2.44, "largest_move_of_a_slab_atom_Å": 0.1, "wavenumbers_cm-1": "37 52 65 174 187 236 238 294 381 473 510 806 901 909 913 1079 1116 1144 1295 1312 1343 1359 1421 1423 1435 1444 2893 2919 2924 2988 2993 3005 3011", "poses_and_their_eV_above_it_on_the_structures_mesh": [["O to 3 Cu", 0.0], ["O to 3 Cu", 0.07]], "structure_Å": "C1 0.00 0.00 3.28; H2 -0.03 0.02 4.38; H3 0.87 0.58 2.95; H4 -0.91 0.49 2.90; C5 0.10 -1.43 2.77; H6 -0.79 -2.00 3.09; C7 1.35 -2.14 3.25; H8 2.25 -1.59 2.92; H9 1.37 -2.20 4.35; H10 1.40 -3.16 2.84; O11 0.08 -1.42 1.32; Cu(s) 0.06 -2.98 0.04; Cu(s) -1.29 -0.63 0.04; Cu(s) 1.42 -0.63 0.04"}, "run_times": ["a search for a fragment's poses with the learned potential PET-MAD (75 atoms): 385 s on 16 vCPUs (AMD EPYC).", "relaxations with a learned potential, and not DFT (75 atoms): 29 s on one shared H100.", "rev-vdW-DF2 relaxation of a slab, 5 runs (64 to 75 atoms): 33 to 368 s each on 16 vCPUs (AMD EPYC, Intel Xeon).", "rev-vdW-DF2 single point on a slab, with a search for lower electronic states, 3 runs (64 to 75 atoms): 22 to 346 s each on 16 vCPUs (AMD EPYC).", "r²SCAN+rVV10 single point on a slab, with a search for lower electronic states, 2 runs (64 to 75 atoms): 210 to 568 s each on 16 vCPUs (AMD EPYC, Intel Xeon).", "optB88-vdW single point on a slab, with a search for lower electronic states, 2 runs (64 to 75 atoms): 66 to 73 s each on 16 vCPUs (AMD EPYC, Intel Xeon).", "RPBE single point on a slab, with a search for lower electronic states, 2 runs (64 to 75 atoms): 50 to 62 s each on 16 vCPUs (AMD EPYC, Intel Xeon).", "rev-vdW-DF2 force constants of an adsorbate by finite differences in the DFT code, 2 runs (75 atoms): 774 to 1,454 s each on 16 vCPUs (Intel Xeon)."]}